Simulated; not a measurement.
{"formula": "SrZnSb2", "space_group": "Pnma", "property": "Seebeck coefficient against doping and temperature", "of": {"carriers": "holes"}, "method": {"name": "Boltzmann equation at a constant relaxation time, on r²SCAN's bands with spin–orbit coupling and without rVV10", "program": "The DFT code and BoltzTraP2 26.3.1", "known_error": "In our tests on six undoped semimetals at 300 K, it had the wrong sign in four, and missed the measured coefficients by 9 to 177 μV/K. In later tests with the DFT code on ScAs and WSi₂, whose bands overlap by over 1 eV, it had the right signs, and missed their small coefficients by up to 7 μV/K. Our only test on a doped crystal whose bands overlap by over 0.1 eV in r²SCAN was Cu₃SbSe₄, which is really a semiconductor, and there it missed measured coefficients by up to 340 μV/K. Our checks add no k-points between the lines that a note describes, so a value can occasionally be off by several times what they show, above all where many bands cross near an edge, as in a supercell."}, "notes": ["Each mass is that of one parabolic band with as many holes and the same conductivity or Seebeck coefficient. Those are of the holes alone, and count the undoped crystal's own among them.", "The values without an axis are for grains of all orientations side by side.", "While one sign of carrier conducts, the coefficient depends on how the relaxation time changes with energy, and not on its length. The second set of values has scattering in proportion to the density of states, which in doped crystals missed measurements by more, nearly always falling short, and sometimes had the wrong sign. Among undoped semimetals it had the measured sign in CoSi, NbP, NbAs, TaAs and ScAs, but on r²SCAN's bands not in Fe₂VAl.", "Doping only moves the Fermi level in the static crystal's bands, which is crude at 10²¹ per cm³. Phonon drag and polarons are left out, and whether the crystal can be so doped or so heated isn't calculated."], "caution": "Some of these results are doubtful; see the notes after them.", "values": {"net_doping_per_cm3": [1e+18, 1e+19, 1e+20, 1e+21], "seebeck_coefficient_microvolt_per_K": {"300 K": [48, 56, 87, 34], "600 K": [-6, 2, 67, 70], "900 K": [-46, -41, 5, 88]}, "seebeck_coefficient_with_scattering_by_density_of_states_microvolt_per_K": {"300 K": [-4, 2, 24, 21], "600 K": [-48, -45, -14, 38], "900 K": [-70, -68, -50, 40]}, "seebeck_coefficient_by_axis_microvolt_per_K": {"a": {"300 K": [-26, -21, 20, -30], "600 K": [-40, -38, -21, -29], "900 K": [-38, -38, -35, -31]}, "b": {"300 K": [76, 84, 105, 45], "600 K": [-20, -8, 78, 87], "900 K": [-63, -58, -1, 105]}, "c": {"300 K": [78, 85, 98, 28], "600 K": [31, 39, 92, 56], "900 K": [-21, -16, 30, 75]}}, "conductivity_over_relaxation_time_1e18_per_ohm_m_s": {"300 K": [7.8, 8.1, 13, 59], "600 K": [15, 15, 17, 58], "900 K": [26, 25, 25, 57]}, "conductivity_over_relaxation_time_by_axis_1e18_per_ohm_m_s": {"a": {"300 K": [6.6, 6.5, 6.8, 8.1], "600 K": [8.9, 8.8, 8.1, 7.8], "900 K": [10, 9.9, 9.3, 7.6]}, "b": {"300 K": [8.7, 9.2, 17, 97], "600 K": [20, 20, 23, 99], "900 K": [41, 40, 39, 100]}, "c": {"300 K": [8.2, 8.7, 16, 73], "600 K": [15, 15, 19, 67], "900 K": [26, 26, 27, 63]}}, "undoped_seebeck_coefficient_microvolt_per_K": {"300 K": 47, "600 K": -7, "900 K": -46}, "undoped_seebeck_coefficient_with_scattering_by_density_of_states_microvolt_per_K": {"300 K": -4, "600 K": -48, "900 K": -70}, "undoped_seebeck_coefficient_by_axis_microvolt_per_K": {"a": {"300 K": -27, "600 K": -40, "900 K": -38}, "b": {"300 K": 75, "600 K": -21, "900 K": -64}, "c": {"300 K": 77, "600 K": 30, "900 K": -22}}, "undoped_conductivity_over_relaxation_time_1e18_per_ohm_m_s": {"300 K": 7.8, "600 K": 15, "900 K": 26}, "undoped_conductivity_over_relaxation_time_by_axis_1e18_per_ohm_m_s": {"a": {"300 K": 6.6, "600 K": 8.9, "900 K": 10}, "b": {"300 K": 8.6, "600 K": 20, "900 K": 41}, "c": {"300 K": 8.2, "600 K": 15, "900 K": 26}}, "undoped_carriers_of_each_sign_per_cm3": {"300 K": 3.8e+19, "600 K": 7.8e+19, "900 K": 1.4e+20}, "fermi_level_below_the_valence_band_top_eV": {"300 K": [0.05, 0.06, 0.1, 0.28], "600 K": [0.04, 0.04, 0.08, 0.27], "900 K": [0.02, 0.03, 0.06, 0.26]}, "conductivity_mass_in_electron_masses": {"300 K": [0.22, 0.23, 0.26, 0.48], "600 K": [0.31, 0.31, 0.33, 0.49], "900 K": [0.38, 0.38, 0.39, 0.51]}, "seebeck_mass_in_electron_masses": {"300 K": [0.79, 0.81, 0.96, 1.2], "600 K": [1.0, 1.0, 1.1, 1.2], "900 K": [1.1, 1.1, 1.1, 1.2]}, "highest_power_factor_over_relaxation_time_1e10_W_per_m_K2_s": {"300 K": 13, "600 K": 31, "900 K": 43}, "doping_at_that_power_factor_per_cm3": {"300 K": 2e+20, "600 K": 6e+20, "900 K": 1e+21}, "seebeck_coefficient_at_that_power_factor_microvolt_per_K": {"300 K": 75, "600 K": 89, "900 K": 88}, "with_a_coefficient_of_at_least_100_microvolt_per_K": {"highest_power_factor_over_relaxation_time_1e10_W_per_m_K2_s": {"600 K": 26}, "doping_at_that_power_factor_per_cm3": {"600 K": 3e+20}, "seebeck_coefficient_at_that_power_factor_microvolt_per_K": {"600 K": 100}}, "overlap_of_these_bands_eV": 0.15}, "structure": {"cell": {"a": 22.764, "b": 4.381, "c": 4.428}, "sites": [["Sr", "4c", 0.1162, 0.25, 0.2267], ["Zn", "4c", 0.2501, 0.25, 0.7261], ["Sb", "4c", 0.0013, 0.25, 0.7181], ["Sb", "4c", 0.3223, 0.25, 0.2265]], "relaxed_in": "r²SCAN+rVV10", "starting_structure": "a measured one from the Crystallography Open Database"}, "ground_state": {"method": "r²SCAN+rVV10", "program": "dft", "energy_above_hull_meV_per_atom": 0, "magnetic_order": "none"}, "notes_on_the_results": {"notes": ["The undoped crystal's own electrons and holes change the coefficient by 10 μV/K or more up to 10²⁰ per cm³ at 300 K, up to 10²⁰ at 600 K and up to 10²¹ at 900 K, and the second set's often at heavier doping and lower temperature too. Those values, of which some even have their sign reversed, hang on the overlap, and on giving electrons and holes the same relaxation time. r²SCAN can close a real gap.", "The bands have an overlap of 0.15 eV, against an overlap of 0.14 eV without spin–orbit coupling. A narrow gap or an overlap can change much with the method, and these results with it.", "The sums count the calculated bands' states within 1.2 eV of the band edges, with BoltzTraP2's limit on the Fermi function's argument (fd._FD_XMAX) set to 60. For the second set, our script finds the mean squared velocity at each energy in bins of 0.005 meV, on up to eight randomly shifted k-meshes.", "BoltzTraP2 interpolated the bands from 2,202 k-points that symmetry leaves distinct, and misses further points near the edges by about 1 meV. The crystal's lattice planes lie up to 22.8 Å apart, so each k-point near a band edge was put on a line of 16 across the zone, at right angles to those planes. As a check, the sums were repeated with lines of half as many, and with a Fourier series that is smoother from one line to the next, and on a coarser mesh of the interpolated bands, each time with other random shifts. That changes the given tables of Seebeck coefficients and conductivities by 4% or less, with a coefficient's size taken as at least 86 μV/K and at most 500.", "If the real crystal has a gap, even HSE06 may leave it too narrow or closed, since the structure was relaxed without one, which can move the bonds that set it.", "The undoped values hang on the overlap, and the coefficient above all on the assumption that electrons and holes have the same relaxation time. At 300 K the two sets disagree even in its sign, so the bands alone don't settle it.", "The highest power factor is sought among the dopings of 10¹⁷ to 10²¹ per cm³ that give the coefficient the carriers' own sign, and leave the Fermi level within 0.5 eV of the overlap. At 900 K it is still rising at one of those limits. At 300, 600 and 900 K its coefficient is under 100 μV/K in size, so the carriers' own conduction of heat would leave a poor thermoelectric.", "The remaining notes are on the crystal's structure and ground state.", "The ground state's bands, in r²SCAN+rVV10, touch or overlap only slightly, and that functional can close a real gap."]}, "run_times": {"this_property": ["r²SCAN single point (16 atoms, 24 k-points): 13 s on 4 vCPUs (AMD EPYC).", "r²SCAN single point (16 atoms, 252 k-points): 18 s on 16 vCPUs (AMD EPYC).", "r²SCAN single point with band energies, 3 runs (16 atoms, 98 k-points): from 12 s (bands at 17 k-points) to 31 s (bands at 129 k-points) on 16 vCPUs (AMD EPYC), summing to 59 s.", "r²SCAN+SOC single point with band energies, 6 runs (16 atoms, 128 k-points): from 55 s (bands at 32 k-points) to 2.1 min (bands at 133 k-points) on 16 vCPUs, summing to 11 min.", "r²SCAN+SOC single point with band energies, 9 runs (16 atoms, 128 k-points): from 2.2 min (bands at 175 k-points) to 7.7 min (bands at 176 k-points) on 16 vCPUs (Intel Xeon), summing to 42 min.", "BoltzTraP2, band interpolation and Boltzmann transport (16 atoms, 13 bands, 2,202 irreducible k-points): 2.4 min on 16 vCPUs (AMD EPYC).", "BoltzTraP2, band interpolation and Boltzmann transport, 3 runs (16 atoms, 13 bands): from 24 s (1,182 irreducible k-points) to 3.1 min (2,202 irreducible k-points) on 4 vCPUs (AMD EPYC), summing to 6.1 min.", "Together these used 15 vCPU-hours."]}}